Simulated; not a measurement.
{"formula": "La2MgTiO6", "space_group": "P2_1/c", "property": "relaxed structure and ground state", "method": {"name": "B3LYP", "program": "dft", "in_general": "The crystal is relaxed with density functional theory in a plane-wave PAW code, using B3LYP, a hybrid functional that was fitted to molecules, with a fifth of exact exchange, with spin. DFT starts from a learned potential's guess (PET-MAD or PET-OMat) where that lies near the starting structure, and from the starting structure too where the guess goes far. A few collinear magnetic orders are tried wherever a moment survives, and the relaxation keeps the starting symmetry unless such an order lowers it. All this is at 0 K, for perfectly ordered crystals, without zero-point energy, spin–orbit coupling, a Hubbard U or long-range dispersion forces. Here r²SCAN relaxes each crystal first and searches its magnetic orders. B3LYP then relaxes it again on a coarser k-mesh, and its energy is corrected to the usual mesh by the change that r²SCAN shows between the two. In HSE06, where we tested it, that leaves an error of about 2 meV per atom in an insulator, and up to 20 in a metal. Where both functionals give a crystal no moments and a gap of over 0.15 eV, and r²SCAN shows that the coarser mesh displaces its structure, that is corrected in the same way."}, "values": {"volume_Å3_per_atom": 12.53, "density_g_per_cm3": 5.91, "band_gap_eV": 5.18, "least_direct_gap_eV": 5.18, "magnetic_order": "none"}, "structure": {"cell": {"a": 5.584, "b": 5.659, "c": 9.691, "beta": 125.12}, "sites": [["La", "4e", 0.257, 0.0389, 0.7494], ["Mg", "2a", 0, 0, 0], ["Ti", "2d", 0.5, 0, 0.5], ["O", "4e", 0.1785, 0.0214, 0.258], ["O", "4e", 0.2611, 0.7033, 0.041], ["O", "4e", 0.3408, 0.2188, 0.0436]], "relaxed_in": "B3LYP", "starting_structure": "a measured one from the Crystallography Open Database", "before_relaxation": {"space_group": "P2_1/c", "cell": {"a": 5.547, "b": 5.562, "c": 9.603, "beta": 125.24}, "sites": [["La", "4e", 0.2562, 0.0296, 0.7504], ["Mg", "2a", 0, 0, 0], ["Ti", "2d", 0.5, 0, 0.5], ["O", "4e", 0.1819, 0.0136, 0.2556], ["O", "4e", 0.2623, 0.7013, 0.0328], ["O", "4e", 0.3345, 0.2379, 0.0552]]}}, "measured": ["Measured at an unlisted temperature: a = 5.547 Å, b = 5.562 Å, c = 9.603 Å and β = 125.24° (Lee et al., Journal of Materials Science. Letters 19, 131, 2000; COD 1521493). The relaxed volume is 3.5% larger. In the measured cell, the relaxed fractional coordinates put every atom within 0.18 Å of its measured place."], "notes_on_the_results": {"notes": ["Relaxed La₂MgTiO₆: space group P2_1/c, 20 atoms in the primitive cell, 12.53 Å³ per atom, 5.91 g/cm³", "Neighbours: La has 8 O at 2.42 to 2.80 Å [2 more O at 3.21 Å]. Mg has 6 O (4 at 2.10 and 2 at 2.11 Å) [MgO₆ octahedron]. Ti has 6 O (4 at 1.97 and 2 at 1.98 Å) [TiO₆ octahedron]. O1 has 1 Ti at 1.97 Å, 1 Mg at 2.10 Å and 2 La at 2.42 and 2.54 Å. O2 has 1 Ti at 1.97 Å, 1 Mg at 2.11 Å and 3 La (1 at 2.45, 1 at 2.68 and 1 at 2.79 Å). O3 has 1 Ti at 1.98 Å, 1 Mg at 2.10 Å and 3 La (1 at 2.45, 1 at 2.67 and 1 at 2.80 Å). The shortest La–Mg distance is 3.27 Å, La–Ti 3.28 Å, La–La 3.92 Å and Mg–Ti 3.96 Å.", "Formation energy: −3.570 eV per atom, from double hcp La (space group P6_3/mmc), hcp Mg (space group P6_3/mmc), hcp Ti (space group P6_3/mmc) and O₂ molecules.", "Magnetism: no moments.", "r²SCAN had relaxed the crystal to 12.21 Å³ per atom.", "Band gap (B3LYP): 5.18 eV, direct, at Γ. On this structure r²SCAN's gap is 3.67 eV, and direct."]}, "run_times": {"this_calculation": ["r²SCAN single point, 2 runs (20 atoms): 5 s (18 k-points) and 57 s (36 k-points, spin-polarised) on 4 vCPUs.", "r²SCAN single point, 2 runs (20 atoms, 150 k-points): 6 to 12 s each on 16 vCPUs.", "r²SCAN relaxation (20 atoms, 36 k-points, 7 steps): 77 s on 4 vCPUs (Intel Xeon 6975P-C).", "B3LYP relaxation (20 atoms, 18 k-points, 6 steps): 4.9 min on 16 vCPUs (Intel Xeon).", "r²SCAN single point with band energies (20 atoms, 36 k-points, bands at 91 k-points): 9 s on 16 vCPUs (AMD EPYC).", "r²SCAN single point with band energies (20 atoms, 36 k-points, bands at 25 k-points): 12 s on 4 vCPUs (AMD EPYC).", "B3LYP single point with band energies (20 atoms, 24 k-points, bands at 3 k-points): 71 s on 16 vCPUs (AMD EPYC).", "Together these used 1.9 vCPU-hours."]}}